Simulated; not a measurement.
{"formula": "Fe2NbAl", "space_group": "P4/mmm", "property": "relaxed structure and formation energy", "method": {"name": "r²SCAN", "program": "dft", "known_error": "On magnetic metals in our tests, it missed measured formation enthalpies by 0.08 eV per atom and volumes by 2% on average. Its competing phases and elements may have used any of our builds. Put on one zero, their energies agreed within 0.13 meV per atom in nine of ten, but about one magnetic run in fifty ended in another state."}, "notes": ["A learned potential took the relaxation's first steps, and DFT finished it. No distortion of lower symmetry was looked for, except any that an order of spins or orbitals brings, so the crystal may be unstable against one.", "The hull is built from a list of measured and predicted phases of these elements, in the same method. Most of those were relaxed by a learned potential and then loosely by DFT, which in a few left the potential's cell as it was.", "In our tests the cohesive energies of 22 transition metals missed by 0.4 eV per atom on average, and a compound carries its elements' errors in proportion.", "The states at the Fermi level are averaged over about 0.1 eV.", "r²SCAN puts the magnetic metals Cr, Fe and Co too low in energy beside many of their compounds, so one that has been made can seem unstable, most of all where that element is among its competing phases. In our tests, the formation energies of CoSb, Co₂P, Zr₂Co, HfCo₂, FeGe, FeSi and Cr₃Si lay about 0.1 to 0.2 eV per atom above measured ones, but those of Pt's alloys with Cr or Fe (CrPt₃, FePt, FePt₃ and Fe₃Pt) lay about as far below.", "r²SCAN can give a metal moments that are too large, or that the real one lacks, and can choose the wrong order."], "structure": {"cell": {"a": 4.227, "c": 3.038}, "sites": [["Fe", "2e", 0, 0.5, 0.5], ["Nb", "1a", 0, 0, 0], ["Al", "1c", 0.5, 0.5, 0]], "relaxed_in": "r²SCAN", "before_relaxation": {"source": "a calculated one from the Open Quantum Materials Database", "space_group": "P4/mmm", "cell": {"a": 4.126, "c": 3.037}, "sites": [["Fe", "2e", 0, 0.5, 0.5], ["Nb", "1a", 0, 0, 0], ["Al", "1c", 0.5, 0.5, 0]]}}, "values": {"formation_energy_eV_per_atom": -0.166, "energy_above_hull_meV_per_atom": 71, "cohesive_energy_eV_per_atom": 5.0, "band_gap_eV": 0.0, "states_at_fermi_level_per_eV_per_atom": 0.37, "unenhanced_sommerfeld_coefficient_mJ_per_K2_per_mol_of_atoms": 0.88, "density_g_per_cm3": 7.08, "volume_Å3_per_atom": 13.57, "magnetic_order": "antiferromagnetic", "kind_of_order_is_decided_in_this_method": true, "net_moment_μB_per_formula_unit": 0.0, "dimensions_of_bonding": 3, "is_polar": false, "nearest_neighbours_Å": {"Fe–Al": 2.6, "Fe–Nb": 2.6}, "neighbours": {"Fe": "4 Nb at 2.60 Å, 4 Al at 2.60 Å and 6 Fe (4 at 2.99 and 2 at 3.04 Å)", "Nb": "8 Fe at 2.60 Å, 4 Al at 2.99 Å and 2 Nb at 3.04 Å", "Al": "8 Fe at 2.60 Å, 4 Nb at 2.99 Å and 2 Al at 3.04 Å"}, "lowest_mixture_of_other_formulas": [{"formula": "Nb2Fe3Al", "space_group": "P6_3/mmc", "share_of_atoms": 0.5, "formation_energy_eV_per_atom": -0.202, "structure_is_from": "Alexandria"}, {"formula": "Fe5Al", "space_group": "C2/m", "share_of_atoms": 0.25, "formation_energy_eV_per_atom": -0.138, "structure_is_by_analogy": true}, {"formula": "Nb2FeAl3", "space_group": "P6_3/mmc", "share_of_atoms": 0.25, "formation_energy_eV_per_atom": -0.408, "structure_is_from": "Alexandria"}], "energy_above_that_mixture_meV_per_atom": 71}, "notes_on_the_results": {"notes": ["The formation energy is relative to ferromagnetic bcc Fe, bcc Nb and fcc Al.", "Another structure of this formula, one from the Materials Project in space group Fm-3m, lies 54 meV per atom below the crystal. That structure has a formation energy of −0.220 eV per atom and 12.7 Å³ per atom, and is listed with 4 atoms in its primitive cell. On its own mesh of k-points, that structure's gap is 0.7 eV in r²SCAN (a full calculation, which looks between those k-points, may find it up to 1 eV narrower, or closed)."]}, "run_times": {"relaxation_and_ground_state": ["The learned potential PET-OMat, first guess at the structure, which DFT may not use (4 atoms): 8 s on 4 vCPUs (AMD EPYC).", "r²SCAN single point, 23 runs: from 5 s (4 atoms, 576 k-points, light settings) to 48 s (16 atoms, 144 k-points, spin-polarised, light settings) on 4 vCPUs (Intel Xeon), summing to 6.8 min.", "r²SCAN relaxation, 3 runs (4 atoms): from 11 s (700 k-points, 5 steps) to 41 s (576 k-points, spin-polarised, 10 steps) on 4 vCPUs (Intel Xeon), summing to 75 s.", "r²SCAN relaxation, 3 runs: from 11 s (4 atoms, 4,032 k-points, 5 steps) to 20 s (8 atoms, 384 k-points, spin-polarised, 6 steps) on 16 vCPUs (Intel Xeon), summing to 44 s.", "r²SCAN single point, 3 runs (4 atoms, spin-polarised, light settings): from 14 s (512 k-points) to 17 s (576 k-points) on 4 vCPUs (Intel Xeon), summing to 46 s.", "r²SCAN single point with band energies (8 atoms, 810 k-points, bands at 193 k-points, spin-polarised): 22 s on 16 vCPUs (Intel Xeon).", "Together these used 53 vCPU-minutes."]}}